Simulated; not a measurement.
{"step": "Al(Me-amd)I2* → AlI2* + Me-amd*", "abbreviations": {"Me-amd": "N,N'-dimethylacetamidinate, C4H9N2"}, "face": "NiAl(110)", "about": "Part of a network of reactions for the thermal atomic layer deposition of NiAl on itself. The slab was cut from the crystal at rev-vdW-DF2's lattice (a = 2.881 Å), and is 6.2 Å thick, with its lowest 50% of atoms held and Al and Ni outermost. In rev-vdW-DF2 it had the lowest surface energy of 8 endings of 5 low-index faces that aren't polar, each in its smallest cell, at chemical potentials midway between those of the film's equilibria with its two neighbouring solids. In rev-vdW-DF2's tests of this slab with Cl, CO and an adatom, a finer k-mesh than the energies' moved an energy of adsorption by up to 0.02 eV (1.2%), a wider cell (where the site was the same) by 0.01 eV (1.1%), and more held layers by 0.04 eV (2.9%), where the percentages are of those energies' mean size.", "method": "Plane-wave PAW DFT in our DFT code. rev-vdW-DF2 made the structures and vibrations, from starts that learned potentials proposed, and r²SCAN+rVV10, optB88-vdW and RPBE are single points on those structures. optB88-vdW is close kin to rev-vdW-DF2, so their agreement shows little, and RPBE has no dispersion, so it binds large fragments too weakly. A star marks what is adsorbed. Each fragment is alone in its cell on a clean face, where a film that grows is crowded and rough. Energies are electronic, with no zero-point energy unless they say so. The slab is Al32Ni32, with its lowest 32 atoms held, in a cell of 0.94 nm² by 25 Å, with a dipole correction. Its k-mesh is 2×2 shifted for structures and 3×3 for energies, which are extrapolated from a Gaussian smearing of 0.2 eV. Each energy had a search for lower electronic states. rev-vdW-DF2's also tested for a magnet, and the other methods have spin only where it found one. Wavenumbers are with the slab held still, so by the reduced mass the stretch of a bond to one of its atoms is too low, by up to about half where that atom is much the lighter. Reactants and products are each at their lowest found, and apart, from runs that aren't among those timed here. Free molecules and solids were relaxed in rev-vdW-DF2 too, in cells and meshes of their own, and each method has one cutoff for them and the slab. Atoms count as bonded within 1.22 times the sum of their covalent radii plus 0.1 Å, and hollows of different stacking aren't told apart.", "search": "The learned potential PET-MAD began 32 scans, and refined the lowest, which it also tried at 24 other places. Another learned potential climbed from 32 copies of the lowest tops. DFT tried 5 of the lowest paths, and a lower one may exist. Moves between sites and conformers are taken to be faster than the step. One calculator jumped between all these structures, which is the likely cause of any warning on its trajectory's energy.", "known_errors": ["Against 15 barriers of small molecules on Ru, Rh, Ir and NiAl, derived from measurements (three are those of functionals that match molecular beams, one of them RPBE), the mean absolute error was 0.41 eV (46% of the mean size) in rev-vdW-DF2, 0.50 (55%) in r²SCAN+rVV10, 0.35 (39%) in optB88-vdW and 0.16 (18%) in RPBE. On average rev-vdW-DF2 put the 7 from the gas 0.56 eV (77%) too low, the 5 splittings on the surface 0.29 eV (31%) too low and the 3 recombinations 0.28 eV (22%) too high. In rev-vdW-DF2, 29 differences between them of over 0.2 eV (0.87 on average) were 58% off, and 86% had the right sign. So rev-vdW-DF2 missed our pass mark (0.2 eV and 25%, with differences under 50% off and 85% right in sign). RPBE met it. Trends between faces are barely tested. No measured case had a halogen, a precursor or a large ligand, or was on Mo or a silicide.", "In all 26 whole reactions that were checked against tabulated enthalpies (of metal halides, carbonyls and RuO₄), all four methods put the way from the gaseous precursor to the film too far uphill, by a mean 1.6 to 1.9 eV a molecule (47% to 57% of the mean size). Their spread doesn't show this error, and how it's shared among the steps is unknown.", "A random 162 steps were searched again on PET-MAD alone, about three times as hard and from another seed. In rev-vdW-DF2 its top was over 0.1 eV lower (about 14% of a typical barrier) in 24, and that much higher in 11. Only 10 of the lower ones were converged saddles that lead to the products, and those were at most 0.5 eV lower.", "As a test of the program alone, VASP made r²SCAN+rVV10 single points on the same structures for 1099 steps of smaller fragments without spin. Its barriers differed from our DFT code's by a mean 0.004 eV (0.6% of their mean size), and by at most 0.03."], "outcome": "The top is a saddle that was converged on DFT's forces, with a negative curvature along its mode. DFT relaxations from its two sides gave the structures before and after it. Those could stop at 0.05 eV/Å, so either may be a shelf and no true minimum.", "top_above_the_reactants_eV": {"rev-vdW-DF2": 0.38, "r²SCAN+rVV10": 0.36, "optB88-vdW": 0.39, "RPBE": 0.44, "range": "0.08 eV, 20% of their mean size (0.03 eV without RPBE)"}, "top_above_the_free_molecule_eV": {"rev-vdW-DF2": -1.37, "r²SCAN+rVV10": -1.54, "optB88-vdW": -1.44, "RPBE": 0.66, "range": "2.20 eV, 176% of their mean size (0.17 eV without RPBE)", "signs": "differ, but only by RPBE's"}, "reaction_energy_eV": {"rev-vdW-DF2": 0.32, "r²SCAN+rVV10": 0.33, "optB88-vdW": 0.34, "RPBE": -0.06, "range": "0.40 eV, 152% of their mean size (0.02 eV without RPBE)", "signs": "differ, but only by RPBE's"}, "rates": {"about": "By transition-state theory, at kT/h over the highest in free energy of the top and the two sides, with no tunnelling, diffusion or count of equivalent paths. Where two fragments meet, a constant is per site, and is to be multiplied by both coverages. The adsorbate's atoms vibrate harmonically on a rigid slab, with imaginary modes and those under 50 cm⁻¹ raised to that, which understates the entropy of what is loosely bound.", "°C": [200, 300, 400], "forward": {"rev-vdW-DF2_zero_point_change_to_the_top_eV": -0.03, "rev-vdW-DF2_prefactor_over_the_top_at_300_°C_per_s": "3.0e+12", "log10_rate_constant_per_s": {"rev-vdW-DF2": [8.7, 9.4, 9.9], "r²SCAN+rVV10": [8.9, 9.5, 10.0], "optB88-vdW": [8.6, 9.3, 9.8], "RPBE": [8.0, 8.8, 9.4], "range": [0.9, 0.7, 0.6], "range_without_RPBE": [0.3, 0.2, 0.2]}}, "backward": {"rev-vdW-DF2_zero_point_change_to_the_top_eV": 0.0, "rev-vdW-DF2_prefactor_over_the_top_at_300_°C_per_s": "2.8e+11", "log10_rate_constant_per_s": {"rev-vdW-DF2": [10.8, 10.9, 11.0], "r²SCAN+rVV10": [11.2, 11.2, 11.2], "optB88-vdW": [10.9, 11.0, 11.0], "RPBE": [6.1, 7.1, 7.7], "range": [5.1, 4.1, 3.5], "range_without_RPBE": [0.4, 0.3, 0.2]}}, "from_the_gas": {"about": "Of an ideal gas that is trapped at every collision, and then either leaves or takes this step, on 15 sites a nm².", "collisions_per_site_and_s_at_10_Pa": [4200.0, 3800.0, 3500.0], "log10_chance_per_collision": {"rev-vdW-DF2": [0.0, 0.0, 0.0], "r²SCAN+rVV10": [0.0, 0.0, 0.0], "optB88-vdW": [0.0, 0.0, 0.0], "RPBE": [-15.5, -14.1, -13.1], "range": [15.5, 14.1, 13.1], "range_without_RPBE": [0.0, 0.0, 0.0]}}}, "in_rev-vdW-DF2": {"apart": {"Al(Me-amd)I2*": "Al to 2 Al and 2 Ni; N to 1 Al (×2); I to 1 Al", "AlI2*": "Al to 2 Al and 2 Ni", "Me-amd*": "N to 1 Al (×2)"}, "along_the_path": {"before": {"eV_against_the_top_on_the_structures_mesh": -0.17, "parting_Al1–N12_Å": 2.07, "bonded": "Al to 2 Al and 1 Ni; N to 1 Ni; N to 1 Al; I to 1 Al"}, "top": {"eV_against_the_top_on_the_structures_mesh": 0.0, "parting_Al1–N12_Å": 2.7, "bonded": "Al to 1 Al and 1 Ni; N to 1 Al and 1 Ni; N to 1 Al"}, "after": {"eV_against_the_top_on_the_structures_mesh": -0.19, "parting_Al1–N12_Å": 4.02, "bonded": "Al to 2 Al and 2 Ni; N to 1 Al and 1 Ni; N to 1 Al"}}, "at_the_top": {"bonds_to_the_slab_Å": {"Al1–Ni(s)": [2.25], "Al1–Al(s)": [3.15], "N6–Al(s)": [2.18], "N6–Ni(s)": [2.19], "N12–Al(s)": [2.0]}, "own_bonds_Å": {"C2–N6": 1.48, "N6–C7": 1.36, "C7–C8": 1.5, "C7–N12": 1.34, "N12–C13": 1.48, "Al1–I17": 2.6, "Al1–I18": 2.57}, "bader_charge_e": -0.47, "bader_charges_e": {"Al1": 1.79, "C2": 0.28, "N6": -1.25, "C7": 0.96, "C8": 0.01, "N12": -1.38, "C13": 0.29, "I17": -0.7, "I18": -0.71}, "work_function_eV": {"clean": 4.89, "with_it": 4.27}, "d_band_centre_of_the_bonded_atoms_when_clean_eV": -1.53, "largest_move_of_a_slab_atom_Å": 0.15, "wavenumbers_cm-1": "90i 14 27 29 49 51 82 101 105 118 145 150 209 214 235 258 272 297 336 365 375 446 521 556 596 799 930 998 1010 1076 1083 1093 1107 1128 1331 1354 1360 1392 1400 1413 1424 1426 1436 1452 1474 2848 2911 2938 2939 2974 2987 3009 3019 3084", "structure_Å": "Al1 0.00 0.00 2.06; C2 2.56 4.00 2.54; H3 3.00 3.19 3.14; H4 3.32 4.32 1.80; H5 2.34 4.87 3.17; N6 1.36 3.52 1.82; C7 0.32 3.21 2.63; C8 0.34 3.62 4.07; H9 1.26 3.29 4.56; H10 -0.51 3.21 4.63; H11 0.29 4.72 4.15; N12 -0.75 2.59 2.10; C13 -2.03 2.66 2.84; H14 -2.32 3.71 3.01; H15 -2.80 2.18 2.23; H16 -1.98 2.12 3.80; I17 2.19 0.11 3.47; I18 -1.81 -0.94 3.63; Al(s) -0.83 2.34 0.12; Ni(s) 0.04 -0.03 -0.19; Al(s) 0.91 4.75 0.08; Ni(s) 1.73 2.40 -0.03"}}, "notes": ["In RPBE the reactant lies above the free molecule at this structure, so that method's rates here mean little.", "No barrier was sought between the gas and its adsorbed state."], "run_times": ["a search for a fragment's poses with the learned potential PET-MAD (82 atoms): 1,205 s on 16 vCPUs (AMD EPYC).", "a search for a step's saddles with the learned potential PET-MAD (82 atoms): 1,801 s on 16 vCPUs (AMD EPYC).", "rev-vdW-DF2 search for a saddle and its ends in our DFT code, with the learned potential PET-MAD choosing the steps, 2 runs (82 atoms): 563 to 810 s each on 16 vCPUs (AMD EPYC).", "rev-vdW-DF2 relaxation of a slab in our DFT code (64 atoms): 23 s on 16 vCPUs (AMD EPYC).", "rev-vdW-DF2 single point on a slab in our DFT code, with a search for lower electronic states, 3 runs (64 to 82 atoms): 12 to 242 s each on 16 vCPUs (AMD EPYC).", "r²SCAN+rVV10 single point on a slab in our DFT code, with a search for lower electronic states, 2 runs (64 to 82 atoms): 68 to 207 s each on 16 vCPUs (AMD EPYC).", "optB88-vdW single point on a slab in our DFT code, with a search for lower electronic states, 2 runs (64 to 82 atoms): 25 to 49 s each on 16 vCPUs (AMD EPYC).", "RPBE single point on a slab in our DFT code, with a search for lower electronic states, 2 runs (64 to 82 atoms): 17 to 36 s each on 16 vCPUs (AMD EPYC).", "searches for saddles and their ends with a learned potential, and not DFT (82 atoms): 29 s on one shared H100.", "rev-vdW-DF2 force constants of an adsorbate by finite differences in our DFT code, 3 runs (82 atoms): 487 to 621 s each on 16 vCPUs (AMD EPYC)."]}